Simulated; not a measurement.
{"formula": "YbSc3(BO3)4", "space_group": "P-1", "property": "magnetic ground state among collinear orders", "method": {"name": "r²SCAN", "program": "dft", "known_error": "On compounds of Ce, Yb and the actinides in our tests, it told rightly whether a magnet has a net moment or is an antiferromagnet in 29 of 41, and gave moments to 30 of 43 that have no magnetic order. Its competing phases and elements may have used any of our builds. Put on one zero, their energies agreed within 0.13 meV per atom in nine of ten, but about one magnetic run in fifty ended in another state."}, "notes": ["The moments are spins alone, and a site's is that within a sphere whose radius is about 0.4 of its atom's shortest bond.", "The values with spin–orbit coupling rest on a further run, with no atom moved and the spins started along c. All the others leave it out.", "r²SCAN binds trivalent Yb too weakly, by about 0.6 eV for each Yb atom beyond its usual error, and divalent YbCl₂ by 0.4, in our tests against measurement. It also puts Yb's filled 4f levels too high, which narrows the gap of a compound of divalent Yb or closes it.", "Beside the open 4f shell of trivalent Ce, Eu or Yb, the gap in r²SCAN usually opens at the 4f levels, and was 4 to 8 times too narrow in our tests on five oxides.", "With spin–orbit coupling a gap in r²SCAN is usually too narrow, so it needn't be nearer the real one than the gap without."], "caution": "Some of these results are doubtful; see the notes after them.", "values": {"magnetic_order": "ferromagnetic", "kind_of_order_is_decided_in_this_method": false, "net_moment_μB_per_formula_unit": 1.0, "magnetisation_T": 0.056, "site_moments_μB": {"Yb": 0.94}, "with_spin_orbit": {"sizes_of_spin_moments_μB": {"Yb": 0.86}, "net_spin_moment_μB_per_formula_unit": 0.92}, "without_it_on_the_same_k_points": {"sizes_of_spin_moments_μB": {"Yb": 0.94}, "net_spin_moment_μB_per_formula_unit": 1.0}}, "structure": {"cell": {"a": 4.801, "b": 5.872, "c": 7.607, "alpha": 104.98, "beta": 90.14, "gamma": 90.26}, "sites": [["Yb", "1a", 0, 0, 0], ["Sc", "1b", 0, 0, 0.5], ["Sc", "1e", 0.5, 0.5, 0], ["Sc", "1h", 0.5, 0.5, 0.5], ["B", "2i", 0.0025, 0.4955, 0.7471], ["B", "2i", 0.4977, 0.9973, 0.2573], ["O", "2i", 0.1434, 0.3542, 0.6018], ["O", "2i", 0.1518, 0.6314, 0.8917], ["O", "2i", 0.2116, 0.9965, 0.2603], ["O", "2i", 0.285, 0.4953, 0.2503], ["O", "2i", 0.3531, 0.8537, 0.6047], ["O", "2i", 0.3676, 0.1485, 0.8879]], "relaxed_in": "r²SCAN", "starting_structure": "a guess, made by putting other elements into another crystal's structure, and relaxing or resizing it with learned potentials"}, "ground_state": {"method": "r²SCAN", "program": "dft", "energy_above_hull_meV_per_atom": 12}, "notes_on_the_results": {"notes": ["The lowest orders that were compared lie within 1 meV per magnetic atom of each other, so in this method the crystal would order only below about 10 K, if at all, unless other pairs of spins couple more strongly.", "Learned potentials relaxed some other structures of this formula and put them higher, and DFT didn't calculate them, so one may still be lower.", "The magnetic order is undecided, since the lowest states are too close to rank with confidence. One of them has opposed spins and no net moment, and the values are for another.", "This is the lowest state found from nine collinear starts. With the full k-points, and relaxed only where that promised a gain, the best other state, in which the share of Yb–Yb pairs that are opposed is none at 4.80 Å, all at 5.87 Å and all at 7.61 Å, lies within 0.1 meV per Yb of it. The gap depends on the order: in r²SCAN and on the same k-points, another state, with opposed spins and no net moment, has a gap that is 0.07 eV wider."]}}